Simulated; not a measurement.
{"formula": "Sb6O7(SO4)2", "space_group": "Ccc2", "property": "band gap under pressure", "method": {"name": "r²SCAN, from cells of slightly less and more volume with the shape and atoms relaxed, at 0 K", "program": "dft", "known_error": "In our tests of r²SCAN on nine mostly stiff crystals without moments, the gap's dE/d ln V was on average 1.0 eV from the measured one and its dE/dP 7 meV per GPa, though a soft crystal's error per GPa can be many times that."}, "notes": ["The slopes leave out spin–orbit coupling, which can change them.", "The remaining notes are on the crystal's structure and ground state.", "The gap in r²SCAN is typically 20 to 30% too narrow, by our tests."], "caution": "Some of these results are doubtful; see the notes after them.", "values": {"gap_slope_with_pressure_meV_per_GPa": 28.9, "gap_slope_with_log_volume_eV": -1.19, "least_direct_gap_slope_with_log_volume_eV": null, "hydrostatic_bulk_modulus_GPa": 41.3}, "structure": {"cell": {"a": 12.192, "b": 18.908, "c": 5.911}, "sites": [["Sb", "8d", 0.0905, 0.2084, 0], ["Sb", "8d", 0.1081, 0.0663, 0.366], ["Sb", "8d", 0.1901, 0.4343, 0.9782], ["O", "4a", 0, 0, 0.225], ["O", "8d", 0.0075, 0.1656, 0.2669], ["O", "8d", 0.0566, 0.2863, 0.5877], ["O", "8d", 0.077, 0.414, 0.5368], ["O", "8d", 0.1531, 0.1025, 0.046], ["O", "8d", 0.1906, 0.332, 0.3209], ["O", "8d", 0.2175, 0.3463, 0.7245], ["O", "8d", 0.24, 0.0012, 0.2562], ["S", "8d", 0.1328, 0.3458, 0.5343]], "relaxed_in": "r²SCAN", "starting_structure": "a measured one from the Crystallography Open Database"}, "ground_state": {"method": "r²SCAN", "program": "dft", "energy_above_hull_meV_per_atom": 0, "band_gap_eV": 3.84, "band_gap_with_spin_orbit_eV": 3.78, "magnetic_order": "none"}, "notes_on_the_results": {"notes": ["With 2% less and more volume (steps of 0.02 in ln V), and the shape and atoms relaxed, the pressure changes by +0.90 and −0.75 GPa, which is a bulk modulus of 41.3 GPa. Each 1% of volume changes a by 0.36%, b by 0.33% and c by 0.30%.", "The r²SCAN gap changes by +21 meV when squeezed and by −27 meV when stretched, so dE/d ln V is −1.19 eV and dE/dP is 28.9 meV per GPa.", "The least direct gap changes by +14 meV when squeezed and by −33 meV when stretched. Those make no single slope. The squeezed side alone gives a dE/d ln V of −0.68 eV and the stretched side −1.65, and neither counts as a result."]}, "run_times": {"this_property": ["r²SCAN relaxation in a fixed cell, 6 runs (46 atoms, 72 k-points): from 82 s (4 steps) to 3.3 min (9 steps) on 16 vCPUs (AMD EPYC), summing to 14 min.", "r²SCAN single point with band energies, 3 runs (46 atoms, 16 k-points, bands at 21 k-points): 12 to 23 s each on 16 vCPUs (AMD EPYC), summing to 56 s.", "Together these used 4.0 vCPU-hours."]}}